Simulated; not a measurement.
{"formula": "CdAlSbTe", "space_group": "R3m", "property": "point defect", "of": {"defect": "Cd vacancy"}, "method": {"name": "HSE06 supercell at one k-point, with the atoms held where r²SCAN+rVV10 left them after a search in PBEsol, and corrected for its size", "program": "VASP 6.6.1, with our DFT code for the band gap and the permittivities, and pydefect 0.10.1 for the correction", "known_error": "This sort of defect wasn't checked systematically, but donors' levels deeper than 0.1 eV were 0.3 eV from measured ones on average, and anion vacancies' 0.5 eV; it binds localised holes less deeply than our study in r²SCAN, by up to 2 eV in the widest gaps."}, "notes": ["Charges from +4 to −2 were calculated, in a supercell of 48 atoms whose images lie 11.8 Å apart. There, at one mean-value k-point, away from Γ, VASP relaxed 21 defect structures with PBEsol, and then, with r²SCAN+rVV10, the best at each charge that the defect held. A relaxation stops, often at its first step in the second functional, once it is predicted to gain under 4 meV more in the first or 8 meV in the second, and that gain is counted. One that runs out of steps may have up to 50 meV left. The size correction (after Kumagai and Oba) uses a static permittivity of 11.0 to 11.6 by axis.", "At a charge of 0 or above, the vacancy's holes can bond the anions around it in many ways. So further starting structures brought those anions together, or moved one towards the empty site. The most promising new structures, if any, were also relaxed in r²SCAN+rVV10, and count where it finds them clearly lower. A still lower one isn't ruled out.", "The remaining notes are on the crystal's structure and ground state.", "The gap in r²SCAN+rVV10 is typically 20 to 30% too narrow, by our tests.", "With spin–orbit coupling a gap in r²SCAN+rVV10 is usually too narrow, so it needn't be nearer the real one than the gap without."], "caution": "Some of these results are doubtful; see the notes after them.", "structure": {"cell": {"a": 4.44, "c": 22.177}, "sites": [["Cd", "3a", 0, 0, 0], ["Al", "3a", 0, 0, 0.4946], ["Sb", "3a", 0, 0, 0.1249], ["Te", "3a", 0, 0, 0.614]], "relaxed_in": "r²SCAN+rVV10", "starting_structure": "a calculated one from the Materials Project"}, "values": {"host_band_gap_eV": 1.78, "stable_charges": [0, -1, -2], "further_charges_may_be_stable": true, "transition_levels": [{"charges": "0/-1", "above_valence_band_eV": null, "below_conduction_band_eV": null}, {"charges": "-1/-2", "above_valence_band_eV": 0.74, "below_conduction_band_eV": 1.04}]}, "ground_state": {"method": "r²SCAN+rVV10", "program": "our DFT code", "energy_above_hull_meV_per_atom": 15, "magnetic_order": "none"}, "notes_on_the_results": {"notes": ["VASP then ran HSE06 on two of the defect's structures and on the perfect cell, with the atoms held. Those are the states that were stable in r²SCAN or might become so, and the hybrid hasn't tested any other charge. The valence-band top is the perfect cell's highest level, moved by r²SCAN's step from its k-point to the true top, and the gap of 1.8 eV is HSE06's by our DFT code. These values leave out spin–orbit coupling, which narrows the ground state's gap by 0.23 eV.", "As the Fermi level rises through the gap, the defect's charge goes from 0 to −1, then −2. (0/−1) isn't settled: at a charge of 0, a further hole may well be held like the one before it, but this method can't show by how much. (−1/−2) lies 0.74 eV above the valence-band top and 1.04 eV below the conduction-band bottom. It isn't known whether the defect can turn positive.", "Counting from the valence-band top, the study from r²SCAN+rVV10's energies, in the same gap, has (0/−1) not settled; (−1/−2) at 0.80 eV. That study's energy at a charge of −1 isn't plain r²SCAN's, whose self-interaction tends to spread a carrier. The trapped hole's energy is taken from its orbital, as calculated in the same structure without that carrier.", "At a charge of −2, its nearest Sb (at first 2.77 Å away) moves about 0.3 Å inwards, and its 3 nearest Te (at first 2.82 Å away) move about 0.35 Å inwards. At a charge of −1, with one unpaired electron and 66% of the atoms' spin on one Sb, its nearest Sb (at first 2.77 Å away) moves about 0.1 Å outwards, and its 3 nearest Te (at first 2.82 Å away) move about 0.35 Å inwards.", "With self-interaction taken out, the study in r²SCAN traps a hole 0.80 eV from the valence-band top, at a charge of −1. Methods can differ by half an eV or more on such a carrier, even on one structure."]}, "run_times": {"this_property": ["Our DFT code, r²SCAN single point, 2 runs (4 atoms): 2 s (75 k-points) and 7 s (338 k-points) on 4 vCPUs.", "Our DFT code, r²SCAN single point with band energies, 3 runs (4 atoms): from 3 s (75 k-points, bands at 3 k-points) to 14 s (196 k-points, bands at 4 k-points) on 4 vCPUs (AMD EPYC), summing to 23 s.", "Our DFT code, HSE06 single point with band energies (4 atoms, 75 k-points, bands at 1 k-point): 25 s on 16 vCPUs (AMD EPYC).", "Our DFT code, r²SCAN DFPT Γ-point phonons, permittivity and Born charges with their ground state (4 atoms, 108 k-points, 432-point k-mesh for the density and further k-points of its own for the field's response): 3.5 min on 4 vCPUs (Intel Xeon).", "pydefect, finite-size charge corrections, 27 runs: 2 to 3 s each on 4 vCPUs, summing to 56 s.", "Its runs, timed or not, include those on the perfect crystal, and the semilocal search for the defect's structures."]}}